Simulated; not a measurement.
{"formula": "Li2WO3(TeO3)", "space_group": "P2_1/c", "property": "relaxed structure and ground state", "method": {"name": "B3LYP", "program": "dft", "in_general": "The crystal is relaxed with density functional theory in a plane-wave PAW code, using B3LYP, a hybrid functional that was fitted to molecules, with a fifth of exact exchange, with spin. DFT starts from a learned potential's guess (PET-MAD or PET-OMat) where that lies near the starting structure, and from the starting structure too where the guess goes far. A few collinear magnetic orders are tried wherever a moment survives, and the relaxation keeps the starting symmetry unless such an order lowers it. All this is at 0 K, for perfectly ordered crystals, without zero-point energy, spin–orbit coupling, a Hubbard U or long-range dispersion forces. Here r²SCAN relaxes each crystal first and searches its magnetic orders. B3LYP then relaxes it again on a coarser k-mesh, and its energy is corrected to the usual mesh by the change that r²SCAN shows between the two. In HSE06, where we tested it, that leaves an error of about 2 meV per atom in an insulator, and up to 20 in a metal. Where both functionals give a crystal no moments and a gap of over 0.15 eV, and r²SCAN shows that the coarser mesh displaces its structure, that is corrected in the same way."}, "structure": {"cell": {"a": 5.441, "b": 13.363, "c": 8.569, "beta": 124.71}, "sites": [["Li", "4e", 0.0388, 0.0605, 0.2417], ["Li", "4e", 0.2676, 0.1357, 0.0214], ["W", "4e", 0.4752, 0.0927, 0.7544], ["Te", "4e", 0.1785, 0.7105, 0.9303], ["O", "4e", 0.175, 0.0574, 0.7739], ["O", "4e", 0.1984, 0.6914, 0.7127], ["O", "4e", 0.2243, 0.2469, 0.6928], ["O", "4e", 0.305, 0.0175, 0.1672], ["O", "4e", 0.3024, 0.0904, 0.5077], ["O", "4e", 0.3203, 0.6548, 0.4635]], "relaxed_in": "B3LYP", "starting_structure": "a measured one from the Crystallography Open Database", "before_relaxation": {"space_group": "P2_1/c", "cell": {"a": 5.395, "b": 12.944, "c": 8.527, "beta": 124.87}, "sites": [["Li", "4e", 0.043, 0.068, 0.2361], ["Li", "4e", 0.265, 0.146, 0.0212], ["W", "4e", 0.4721, 0.0929, 0.7549], ["Te", "4e", 0.1828, 0.7042, 0.9321], ["O", "4e", 0.1566, 0.0557, 0.7604], ["O", "4e", 0.1961, 0.6929, 0.7114], ["O", "4e", 0.2197, 0.2482, 0.6932], ["O", "4e", 0.3086, 0.0201, 0.1636], ["O", "4e", 0.3123, 0.0929, 0.5081], ["O", "4e", 0.331, 0.6574, 0.4691]]}}, "values": {"volume_Å3_per_atom": 12.81, "density_g_per_cm3": 5.46, "formation_energy_eV_per_atom": -2.01, "band_gap_eV": 5.34, "least_direct_gap_eV": 5.34, "magnetic_order": "none"}, "measured": ["Measured at 293 K: a = 5.395 Å, b = 12.944 Å, c = 8.527 Å and β = 124.87° (Nguyen and Halasyamani, Inorganic Chemistry, 2012; COD 4330276). The relaxed volume is 4.8% larger. In the measured cell, the relaxed fractional coordinates put every atom within 0.14 Å of its measured place."], "notes_on_the_results": {"notes": ["Relaxed Li₂WO₃(TeO₃): space group P2_1/c, 40 atoms in the primitive cell, 12.81 Å³ per atom, 5.46 g/cm³", "Neighbours: Li1 has 4 O (2 at 1.92, 1 at 1.97 and 1 at 2.14 Å) [LiO₄, with angles of 101, 105, 114 and 125°]. Li2 has 5 O at 1.95 to 2.28 Å. W has 6 O (3 at 1.76 to 1.80 and 3 at 2.10 to 2.36 Å) [WO₆ octahedron, uneven bonds, angles 76 to 103°]. Te has 3 O (1 at 1.88, 1 at 1.91 and 1 at 1.95 Å) [TeO₃ trigonal pyramid]. O1 has 1 W at 1.80 Å and 2 Li at 1.92 and 2.15 Å. O2 has 1 Te at 1.95 Å, 1 W at 2.10 Å and 1 Li at 2.28 Å. O3 has 1 Te at 1.88 Å, 1 Li at 2.25 Å and 1 W at 2.36 Å. O4 has 1 W at 1.77 Å and 2 Li at 1.95 and 1.97 Å. O5 has 1 W at 1.76 Å and 1 Li at 1.92 Å. O6 has 1 Te at 1.91 Å, 2 Li at 2.14 and 2.19 Å and 1 W at 2.17 Å. The shortest Li–Li distance is 2.97 Å and Li–W 3.13 Å.", "Formation energy: −2.010 eV per atom, from bcc Li (space group Im-3m), bcc W (space group Im-3m), trigonal Te (space group P3_121) and O₂ molecules.", "Magnetism: no moments.", "r²SCAN had relaxed the crystal to 12.21 Å³ per atom.", "Band gap (B3LYP): 5.34 eV, direct, at Γ. The conduction bands are as low at a point near k = (0.03, 0, −0.31), to within 0.01 eV. On this structure r²SCAN's gap is 4.08 eV, and its least direct gap is 4.09 eV. Here k is in the reciprocal axes of the conventional cell."]}, "run_times": {"this_calculation": ["The learned potential PET-MAD, first guess at the structure, which DFT may not use (40 atoms): 13 s on 4 vCPUs (Intel Xeon).", "r²SCAN single point, 3 runs (40 atoms): from 18 s (80 k-points) to 65 s (20 k-points, spin-polarised) on 16 vCPUs, summing to 1.9 min.", "r²SCAN single point (40 atoms, 6 k-points): 11 s on 4 vCPUs (Intel Xeon).", "r²SCAN relaxation (40 atoms, 20 k-points, 9 steps): 73 s on 16 vCPUs (Intel Xeon).", "B3LYP relaxation (40 atoms, 6 k-points, 10 steps): 2.5 min on 16 vCPUs (Intel Xeon).", "r²SCAN single point with band energies, 3 runs (40 atoms, 20 k-points): from 11 s (bands at 21 k-points) to 41 s (bands at 91 k-points) on 16 vCPUs, summing to 71 s.", "B3LYP single point with band energies (40 atoms, 12 k-points, bands at 1 k-point): 70 s on 16 vCPUs (Intel Xeon).", "Together these used 2.2 vCPU-hours."]}}